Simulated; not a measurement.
{"formula": "Cs2TiP4O13", "space_group": "P-1", "property": "relaxed structure and formation energy", "method": {"name": "r²SCAN", "program": "dft", "known_error": "On oxides and halides in our tests, it missed measured formation enthalpies by 0.07 eV per atom and volumes by 1% on average. Its competing phases and elements may have used one too. Put on one zero, their energies agreed within 0.13 meV per atom in nine of ten, but about one magnetic run in fifty ended in another state."}, "notes": ["A learned potential took the relaxation's first steps, and DFT finished it. No distortion of lower symmetry was looked for, except any that an order of spins or orbitals brings, so the crystal may be unstable against one.", "The hull is built from a list of measured and predicted phases of these elements, in the same method. Most of those were relaxed by a learned potential and then loosely by DFT, which in a few left the potential's cell as it was.", "In our tests the cohesive energies of 22 transition metals missed by 0.4 eV per atom on average, and a compound carries its elements' errors in proportion.", "A label such as Cs1 counts that element's sites, in the structure's order.", "The formation energy is relative to bcc Cs, ω-Ti (lower in r²SCAN than its usual form), black P (measured enthalpies usually start from red P or else from white P, which lies higher) and O₂ molecules.", "Our list of phases has no other structure of this formula, so none was compared.", "In a wide-gap oxide of Ti, V, Nb, Ta, Mo or W, the gap in r²SCAN is typically 0 to 15% below the measured edge of absorption, by our tests."], "values": {"formation_energy_eV_per_atom": -2.576, "energy_above_hull_meV_per_atom": 0, "cohesive_energy_eV_per_atom": 5.4, "band_gap_eV": 3.26, "gap_is_direct": true, "least_direct_gap_eV": 3.26, "density_g_per_cm3": 3.36, "volume_Å3_per_atom": 15.97, "magnetic_order": "none", "dimensions_of_bonding": 3, "is_polar": false, "nearest_neighbours_Å": {"P–O": 1.47, "Ti–O": 1.92, "Cs–O": 2.96}, "neighbours": {"Cs1": "11 O at 3.06 to 3.79 Å [2 more O at 4.46 to 4.56 Å]", "Cs2": "9 O at 2.96 to 3.66 Å [1 more O at 3.88 Å]", "Ti": "6 O at 1.92 to 1.98 Å [TiO₆ octahedron]", "P1, P2, P3 and P4": "4 O at 1.47 to 1.64 Å", "O1, O11 and O13": "2 P at 1.58 to 1.64 Å (128 to 135° apart)", "O2, O3, O9 and O10": "1 P at 1.53 to 1.55 Å, 1 Ti at 1.92 to 1.95 Å (P–O–Ti 136 to 141°) and 1 Cs at 3.14 to 3.39 Å", "O4": "1 P at 1.55 Å, 1 Ti at 1.93 Å (P–O–Ti 140°) and 1 Cs at 3.66 Å", "O5": "1 P at 1.53 Å, 1 Ti at 1.98 Å (P–O–Ti 140°) and 2 Cs at 3.64 and 3.79 Å", "O6 and O7": "1 P at 1.47 to 1.48 Å and 3 Cs at 2.96 to 3.52 Å", "O8 and O12": "1 P at 1.47 to 1.48 Å and 3 Cs (2 at 3.06 to 3.11 and 1 at 3.60 to 3.68 Å)"}, "shortest_distances_of_other_pairs_Å": {"Cs–P": 3.79, "Cs–Cs": 3.95}, "lowest_mixture_of_other_formulas": [{"formula": "CsPO3", "space_group": "P2_1/c", "share_of_atoms": 0.5, "formation_energy_eV_per_atom": -2.452, "structure_is_from": "the Materials Project"}, {"formula": "TiP2O7", "space_group": "P2_1/c", "share_of_atoms": 0.5, "formation_energy_eV_per_atom": -2.691, "structure_is_by_analogy": true}], "energy_above_that_mixture_meV_per_atom": -5}, "measured": ["Measured at an unlisted temperature: a = 5.116 Å, b = 7.941 Å, c = 15.714 Å, α = 84.16°, β = 83.92° and γ = 80.64° (Chudinova and Murashova, Proc. Estonian Acad. Sci. Chem. 49, 29, 2000; COD 1525804). The relaxed volume is 2.4% larger. In the measured cell, the relaxed fractional coordinates put every atom within 0.07 Å of its measured place.", "Measured: volume 15.60 Å³/atom (diffraction)."], "structure": {"cell": {"a": 5.151, "b": 8.012, "c": 15.839, "alpha": 84.51, "beta": 84.09, "gamma": 80.34}, "sites": [["Cs", "2i", 0.1771, 0.2449, 0.4886], ["Cs", "2i", 0.231, 0.1977, 0.9702], ["Ti", "2i", 0.0543, 0.4363, 0.2398], ["P", "2i", 0.1663, 0.9114, 0.695], ["P", "2i", 0.1845, 0.8207, 0.2134], ["P", "2i", 0.3768, 0.7272, 0.8511], ["P", "2i", 0.4793, 0.5939, 0.3367], ["O", "2i", 0.0134, 0.0981, 0.711], ["O", "2i", 0.0387, 0.2078, 0.2917], ["O", "2i", 0.0644, 0.6692, 0.1925], ["O", "2i", 0.2118, 0.5925, 0.8328], ["O", "2i", 0.2245, 0.4735, 0.673], ["O", "2i", 0.2386, 0.9429, 0.1413], ["O", "2i", 0.2887, 0.8091, 0.9312], ["O", "2i", 0.3133, 0.9209, 0.6106], ["O", "2i", 0.3223, 0.4602, 0.3117], ["O", "2i", 0.3296, 0.3507, 0.1544], ["O", "2i", 0.3513, 0.8688, 0.7706], ["O", "2i", 0.38, 0.66, 0.4199], ["O", "2i", 0.4423, 0.7462, 0.2601]], "relaxed_in": "r²SCAN", "before_relaxation": {"source": "a measured one from the Crystallography Open Database", "space_group": "P-1", "cell": {"a": 5.116, "b": 7.941, "c": 15.714, "alpha": 84.16, "beta": 83.92, "gamma": 80.64}, "sites": [["Cs", "2i", 0.1743, 0.2438, 0.4885], ["Cs", "2i", 0.2334, 0.2014, 0.97], ["Ti", "2i", 0.0547, 0.4422, 0.2395], ["P", "2i", 0.1682, 0.9067, 0.6955], ["P", "2i", 0.1855, 0.8272, 0.2126], ["P", "2i", 0.3761, 0.7204, 0.8521], ["P", "2i", 0.4789, 0.5989, 0.3369], ["O", "2i", 0.014, 0.093, 0.7115], ["O", "2i", 0.038, 0.2144, 0.2922], ["O", "2i", 0.066, 0.6749, 0.1908], ["O", "2i", 0.209, 0.5856, 0.8339], ["O", "2i", 0.2242, 0.4681, 0.6733], ["O", "2i", 0.243, 0.9508, 0.1405], ["O", "2i", 0.287, 0.8014, 0.9323], ["O", "2i", 0.315, 0.9182, 0.6102], ["O", "2i", 0.3199, 0.4641, 0.3125], ["O", "2i", 0.3307, 0.3583, 0.1544], ["O", "2i", 0.351, 0.8636, 0.7716], ["O", "2i", 0.381, 0.6644, 0.4208], ["O", "2i", 0.443, 0.7536, 0.2598]]}}, "notes_on_the_results": {"notes": ["Through its 6 O, Ti shares corners with 6 P. Through their 4 O, P1 and P2 each share corners with 1 Ti and 2 P (P–O–P 128 to 135°). Through their 4 O, P3 and P4 each share corners with 2 Ti and 1 P (P–O–P 128 to 135°). That count leaves out Cs.", "The relaxed crystal is itself among the listed phases, one from the Materials Project, and the Materials Project or the COD lists a sample in its space group.", "No moments survive from a start with parallel spins.", "The band gap is direct, at Γ."]}, "run_times": {"relaxation_and_ground_state": ["The learned potential PET-MAD, first guess at the structure, which DFT may not use (40 atoms): 15 s on 4 vCPUs (Intel Xeon).", "r²SCAN single point, 2 runs (40 atoms): 22 s (18 k-points, spin-polarised) and 33 s (80 k-points) on 16 vCPUs (AMD EPYC).", "r²SCAN relaxation (40 atoms, 18 k-points, 8 steps): 27 s on 16 vCPUs (AMD EPYC).", "r²SCAN single point with band energies, 2 runs (40 atoms, 18 k-points): 24 s (bands at 52 k-points) and 34 s (bands at 71 k-points) on 16 vCPUs (AMD EPYC).", "Together these used 38 vCPU-minutes."]}}